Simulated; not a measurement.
{"formula": "Ti5Bi2As2", "space_group": "Cmce", "property": "relaxed structure and formation energy", "method": {"name": "r²SCAN", "program": "our DFT code", "known_error": "On compounds other than oxides and halides in our tests, it missed measured formation enthalpies by 0.06 eV per atom and volumes by 1.6% on average. Its competing phases and elements may have used any of our builds. Put on one zero, their energies agreed within 0.13 meV per atom in nine of ten, but about one magnetic run in fifty ended in another state."}, "notes": ["A learned potential took the relaxation's first steps, and DFT finished it. No distortion of lower symmetry was looked for, except any that an order of spins or orbitals brings, so the crystal may be unstable against one.", "The hull is built from a list of measured and predicted phases of these elements, in the same method. Most of those were relaxed by a learned potential and then loosely by DFT, which in a few left the potential's cell as it was.", "In our tests the cohesive energies of 22 transition metals missed by 0.4 eV per atom on average, and a compound carries its elements' errors in proportion.", "Without spin–orbit coupling, which lowers free atoms of Tl, Pb, Bi and Po, the cohesive energy is too high.", "The states at the Fermi level are averaged over about 0.1 eV.", "A label such as Ti1 counts that element's sites, in the structure's order.", "Our list of phases has no other structure of this formula, so none was compared."], "caution": "Some of these results are doubtful; see the notes after them.", "values": {"formation_energy_eV_per_atom": -0.608, "energy_above_hull_meV_per_atom": 78, "cohesive_energy_eV_per_atom": 4.36, "band_gap_eV": 0.0, "states_at_fermi_level_per_eV_per_atom": 0.63, "unenhanced_sommerfeld_coefficient_mJ_per_K2_per_mol_of_atoms": 1.48, "density_g_per_cm3": 7.8, "volume_Å3_per_atom": 19.09, "magnetic_order": "antiferromagnetic", "kind_of_order_is_decided_in_this_method": false, "net_moment_μB_per_formula_unit": 0.0, "formation_energy_with_spin_orbit_eV_per_atom": -0.593, "band_gap_with_spin_orbit_eV": 0.0, "states_at_fermi_level_with_spin_orbit_per_eV_per_atom": 0.62, "dimensions_of_bonding": 3, "is_polar": false, "nearest_neighbours_Å": {"Ti–As": 2.57, "Ti–Bi": 2.86}, "neighbours": {"Ti1": "4 As (2 at 2.67 and 2 at 2.72 Å), 2 Bi at 2.86 Å and 8 Ti (4 at 3.07 and 4 at 3.16 Å)", "Ti2": "3 As (1 at 2.57, 1 at 2.61 and 1 at 2.63 Å), 3 Bi (1 at 2.90, 1 at 2.92 and 1 at 3.02 Å) and 4 Ti (1 at 2.99, 1 at 3.07 and 2 at 3.16 Å)", "Bi": "7 Ti at 2.86 to 3.02 Å", "As": "8 Ti at 2.57 to 2.72 Å and 1 As at 2.91 Å"}, "shortest_distances_of_other_pairs_Å": {"Bi–Bi": 3.72}, "lowest_mixture_of_other_formulas": [{"formula": "Ti12As7", "space_group": "P-6", "share_of_atoms": 0.603, "formation_energy_eV_per_atom": -0.997, "structure_is_from": "our own calculations"}, {"formula": "Ti8Bi9", "space_group": "P4/nmm", "share_of_atoms": 0.308, "formation_energy_eV_per_atom": -0.227, "structure_is_from": "the Materials Project"}, {"formula": "TiBi2", "space_group": "I4/mcm", "share_of_atoms": 0.088, "formation_energy_eV_per_atom": -0.164, "structure_is_by_analogy": true}], "energy_above_that_mixture_meV_per_atom": 78}, "structure": {"cell": {"a": 13.85, "b": 7.057, "c": 7.029}, "sites": [["Ti", "4a", 0, 0, 0], ["Ti", "16g", 0.1142, 0.145, 0.3447], ["Bi", "8d", 0.2063, 0, 0], ["As", "8f", 0, 0.1489, 0.643]], "relaxed_in": "r²SCAN", "before_relaxation": {"source": "a calculated one from the Alexandria database", "space_group": "Cmce", "cell": {"a": 13.967, "b": 7.052, "c": 7.03}, "sites": [["Ti", "4a", 0, 0, 0], ["Ti", "16g", 0.1144, 0.148, 0.3425], ["Bi", "8d", 0.2073, 0, 0], ["As", "8f", 0, 0.147, 0.6414]]}}, "notes_on_the_results": {"notes": ["The values with spin–orbit coupling rest on a further run, with no atom moved and the spins started along c. All the others leave it out. In our tests on six compounds, our DFT code and VASP differed by 0.01 eV per atom on average in the coupling's effect on the formation energy. The coupling's change in the states at the Fermi level is only rough, above all near a band's edge, since its tetrahedra aren't corrected for the bands' curvature.", "Through its 4 As, Ti1 shares edges with 8 Ti, and corners with 12 Ti (Ti–As–Ti 135 to 138°). Through its 3 As, Ti2 shares a face with 1 Ti, edges with 4 Ti, and corners with 10 Ti (Ti–As–Ti 93 to 145°). That count leaves out Bi.", "The formation energy is relative to ω-Ti (lower in r²SCAN than its usual form), rhombohedral Bi and black As (not its usual form).", "The magnetic order is undecided, since the lowest states are too close to rank with confidence. Only some starts reach its moments, and DFT often gives such a metal moments that the real one lacks, so this one's may not be real."]}, "run_times": {"relaxation_and_ground_state": ["The learned potential PET-MAD, first guess at the structure, which DFT may not use (18 atoms): 9 s on 4 vCPUs (AMD EPYC).", "Our DFT code, r²SCAN single point, 2 runs (18 atoms): 22 s (96 k-points, light settings) and 45 s (36 k-points, spin-polarised) on 4 vCPUs (Intel Xeon).", "Our DFT code, r²SCAN single point, 42 runs: from 13 s to 2.7 min (both of those: 18 atoms, 96 k-points, spin-polarised, light settings) on 16 vCPUs, summing to 44 min.", "Our DFT code, r²SCAN relaxation, 2 runs (18 atoms): 33 s (128 k-points, 6 steps) and 3.4 min (256 k-points, spin-polarised, 5 steps) on 16 vCPUs (Intel Xeon).", "Our DFT code, r²SCAN single point with band energies (18 atoms, 256 k-points, bands at 127 k-points, spin-polarised): 2.1 min on 16 vCPUs (Intel Xeon).", "Our DFT code, r²SCAN single point with density of states (18 atoms, 64 k-points, 512-point k-mesh for the density of states, spin-polarised): 1.8 min on 16 vCPUs (Intel Xeon).", "Our DFT code, r²SCAN+SOC single point with density of states (18 atoms, 64 k-points, 512-point k-mesh for the density of states): 6.7 min on 16 vCPUs (Intel Xeon).", "Together these used 16 vCPU-hours."]}}